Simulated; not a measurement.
{"formula": "CoAsTe", "space_group": "P2_1/c", "property": "electric field gradients and quadrupole couplings", "method": {"name": "r²SCAN", "program": "dft", "known_error": "In our tests on 74 crystals, 83 quadrupole couplings of various elements lay typically 10% from the measured ones, and within 25% four times in five, though small ones can be far off."}, "notes": ["The gradients are for atoms at rest. Vzz is the tensor's principal value of largest size. A coupling is the size of eQVzz/h, for the isotope's tabulated quadrupole moment Q (Stone, IAEA, INDC(NDS)-0833, 2021).", "Spin–orbit coupling is left out, which can move the gradients at and beside Te. In our tests it moved some heavy elements' by next to nothing, and Bi's in Bi₂Se₃ by over half."], "caution": "Some of these results are doubtful; see the notes after them.", "values": {"sites": {"Co": {"Vzz_1e21_V_per_m2": 1.34, "asymmetry": 0.98, "isotope": "59Co", "quadrupole_coupling_size_MHz": 13.6, "highest_NQR_line_MHz": 2.61}, "As": {"Vzz_1e21_V_per_m2": 21.2, "asymmetry": 0.05, "Vzz_axis": "at 75° to its shortest bond (to Co)", "isotope": "75As", "quadrupole_coupling_size_MHz": 160, "highest_NQR_line_MHz": 79.8}, "Te": {"Vzz_1e21_V_per_m2": 17.9, "asymmetry": 0.8}}}, "structure": {"cell": {"a": 6.22, "b": 5.978, "c": 6.2, "beta": 106.35}, "sites": [["Co", "4e", 0.2347, 0.0128, 0.2449], ["As", "4e", 0.1315, 0.1363, 0.8652], ["Te", "4e", 0.3488, 0.6293, 0.149]], "relaxed_in": "r²SCAN", "starting_structure": "a guess, made by putting other elements into another crystal's structure, and relaxing or resizing it with learned potentials"}, "ground_state": {"method": "r²SCAN", "program": "dft", "energy_above_hull_meV_per_atom": 0, "magnetic_order": "none"}, "notes_on_the_results": {"notes": ["Among the atoms of As, Vzz lies along 2 different directions.", "By Löwdin's projections, As's p orbital along the axis of Vzz holds 0.98 electrons, and the two across it 1.27 each on average. These counts move charge from anions to cations, so they compare only between sites with like neighbours, and to about 0.03 electron. In our tests such counts followed large changes of a gradient, but not always those of about 10%.", "At Co and Te, a coarser mesh of k-points may change the gradient by up to a quarter, or by 0.04 × 10²¹ V/m² where it is small.", "Where the asymmetry is near 1, Vzz's sign and axis say little."]}, "run_times": {"this_property": ["r²SCAN single point with electric field gradients, 2 runs (12 atoms): 20 s (432 k-points) and 38 s (840 k-points) on 16 vCPUs (AMD EPYC).", "r²SCAN single point (12 atoms, 432 k-points): 32 s on 16 vCPUs (AMD EPYC).", "Together these used 24 vCPU-minutes."]}}